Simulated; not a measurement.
{"formula": "CrVO4", "space_group": "Cmcm", "property": "orbital make-up of the electronic states", "method": {"name": "r²SCAN+U (U = 1 eV on Cr and 1 eV on V), with Löwdin's projections of the states", "program": "our DFT code", "known_error": "In our tests on eleven compounds of Cr to Ni, VASP's U, which acts on other orbitals than our DFT code's, gave the d states 1 to 9 points more of the valence edge, in one made the lowest empty state another band's, and moved the d states' centre up by up to 0.4 eV and the anion's p down by up to 0.6 in the five where those were compared, while another choice of orbitals often changes a share by 10 to 60% of itself."}, "notes": ["Our DFT code projects the states on free atoms' orbitals, made orthogonal by Löwdin's method, and our own script averages over energy, so counts and shares are approximate.", "A shell's centre is the mean energy of the middle 80% of its filled states, over all its element's atoms, and its marks are the means around their 10% and 90% points. Its count includes its share of the bonds, so a formally empty shell has one too.", "What a shell has below the lowest energy that is counted, as in the 2s bands of N, O and F, is left out, so its count can be short.", "Energies are from the valence-band top, and states are counted down to −12 eV. A shell may have gaps between its marks, so its centre is a mean and needn't be a level. Weight in a distant band can pull a mark far out, and the centre too.", "The U lowers the filled states of the shell that it acts on and raises the empty ones, so these figures depend on its size.", "The shares of the highest filled and the lowest empty state are means over any states that are degenerate with them. Those within 0.3 eV can differ, since a flatter band nearby can outweigh that state.", "The rest of the states lies in shells that aren't named, such as most elements' outer s, or in no orbital, as between the atoms. Most metals' empty p shells aren't projected on, so their neighbours' counts and shares take in part of that weight.", "The remaining notes are on the crystal's structure and ground state.", "In our tests on oxides, the gap in r²SCAN with a U missed measured ones by 0.5 eV on average, and was about as often too wide as too narrow.", "r²SCAN+U can choose the wrong magnetic order, or give one to a crystal that really has none."], "structure": {"cell": {"a": 5.57, "b": 8.248, "c": 6.014}, "sites": [["Cr", "4a", 0, 0, 0], ["V", "4c", 0, 0.3561, 0.25], ["O", "8f", 0, 0.2362, 0.0296], ["O", "8g", 0.2349, 0.9787, 0.25]], "relaxed_in": "r²SCAN+U (U = 1 eV on Cr and 1 eV on V)", "starting_structure": "a measured one from the Crystallography Open Database"}, "values": {"filled_shells": {"Cr 3d": {"electrons_per_atom": 4.0, "centre_eV": -2.17, "lower_mark_eV": -4.9, "upper_mark_eV": -0.2}, "V 3d": {"electrons_per_atom": 2.9, "centre_eV": -3.88, "lower_mark_eV": -5.2, "upper_mark_eV": -1.6}, "O 2p": {"electrons_per_atom": 4.8, "centre_eV": -3.17, "lower_mark_eV": -5.0, "upper_mark_eV": -1.3}}, "shares_within_0.3_eV_of_the_valence_band_top_percent": {"Cr 3d": 55, "O 2p": 38, "V 3d": 5, "the rest": 3}, "shares_within_0.3_eV_of_the_conduction_band_bottom_percent": {"V 3d": 51, "Cr 3d": 28, "O 2p": 15, "the rest": 6}, "shares_of_the_highest_filled_state_percent": {"Cr 3d": 52, "O 2p": 43, "V 3d": 1, "the rest": 3}, "shares_of_the_lowest_empty_state_percent": {"V 3d": 56, "Cr 3d": 30, "O 2p": 7, "the rest": 7}}, "ground_state": {"method": "r²SCAN+U", "program": "our DFT code", "energy_above_hull_meV_per_atom": 0, "magnetic_order": "antiferromagnetic"}, "run_times": {"this_property": ["Our DFT code, r²SCAN+U single point with density of states (12 atoms, 144 k-points, 1,296-point k-mesh for the density of states, spin-polarised): 26 s on 16 vCPUs (AMD EPYC)."]}}